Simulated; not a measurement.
{"formula": "Y6CoNi", "space_group": "Pmc2_1", "property": "electric field gradients and quadrupole couplings", "method": {"name": "r²SCAN", "program": "our DFT code", "known_error": "These runs use our DFT code's usual PAW data, as the ground state did."}, "notes": ["The gradients are for atoms at rest. Vzz is the tensor's principal value of largest size. A coupling is the size of eQVzz/h, for the isotope's tabulated quadrupole moment Q (Stone, IAEA, INDC(NDS)-0833, 2021). A site's number counts its element's sites in the structure's order.", "The gradients are those of the magnetic state, whose order, uneven filling of the orbitals or slight distortion can give a site a gradient or an asymmetry that the structure's symmetry forbids. Where it makes a site's atoms differ, the largest is given. An NQR line leaves out the hyperfine field of that order, which would split it.", "The remaining notes are on the crystal's structure and ground state.", "r²SCAN puts the magnetic metals Cr, Fe and Co too low in energy beside many of their compounds, so one that has been made can seem unstable, most of all where that element is among its competing phases.", "r²SCAN can give a metal moments that are too large, or that the real one lacks, and can choose the wrong order."], "caution": "Some of these results are doubtful; see the notes after them.", "structure": {"cell": {"a": 9.695, "b": 6.326, "c": 6.875}, "sites": [["Y", "2a", 0, 0.1078, 0], ["Y", "2b", 0.5, 0.3934, 0.0826], ["Y", "4c", 0.1785, 0.4314, 0.3735], ["Y", "4c", 0.3154, 0.0721, 0.716], ["Co", "2a", 0, 0.2935, 0.6583], ["Ni", "2b", 0.5, 0.191, 0.4308]], "relaxed_in": "r²SCAN", "starting_structure": "a calculated one from the Materials Project"}, "values": {"sites": {"Y1": {"Vzz_1e21_V_per_m2": -2.15, "asymmetry": 0.36}, "Y2": {"Vzz_1e21_V_per_m2": -3.34, "asymmetry": 0.52}, "Y3": {"Vzz_1e21_V_per_m2": 3.19, "asymmetry": 0.92}, "Y4": {"Vzz_1e21_V_per_m2": -3.86, "asymmetry": 0.54}, "Co": {"Vzz_1e21_V_per_m2": 5.88, "asymmetry": 0.92, "Vzz_axis": "at 16° to its shortest bond (to Y)", "isotope": "59Co", "quadrupole_coupling_size_MHz": 59.7, "highest_NQR_line_MHz": 11.6}, "Ni": {"Vzz_1e21_V_per_m2": 7.04, "asymmetry": 0.42, "isotope": "61Ni", "quadrupole_coupling_size_MHz": 27.6, "highest_NQR_line_MHz": 14.2}}}, "ground_state": {"method": "r²SCAN", "program": "our DFT code", "energy_above_hull_meV_per_atom": 17, "magnetic_order": "ferromagnetic", "kind_of_order_is_decided_in_this_method": false}, "notes_on_the_results": {"notes": ["The gradient at Ni is less sure than the known error says. In our repeats of gradients over 0.3 × 10²¹ V/m² that passed our other checks, our DFT code's and VASP's sizes differed by over a quarter at 17 of 48 sites of Ni, against 4% of the sites of most other elements.", "At Y1, Y2, Y3, Y4 and Ni, a coarser mesh of k-points may change the gradient by up to a quarter, or by 0.04 × 10²¹ V/m² where it is small.", "Where the asymmetry is near 1, Vzz's sign and axis say little."]}, "run_times": {"this_property": ["Our DFT code, r²SCAN single point with electric field gradients (16 atoms, 480 k-points, spin-polarised): 8.6 min on 16 vCPUs (Intel Xeon).", "Our DFT code, r²SCAN single point with electric field gradients on a coarser k-mesh as a check (16 atoms, 240 k-points, spin-polarised): 8.4 min on 16 vCPUs (Intel Xeon).", "Together these used 4.5 vCPU-hours."]}}